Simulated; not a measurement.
{"formula": "AuCd", "space_group": "Pm-3m", "property": "orbital make-up of the electronic states", "method": {"name": "r²SCAN, with Löwdin's projections of the states", "program": "our DFT code", "known_error": "In our tests on 61 crystals, our DFT code and VASP agreed within 0.05 eV on a centre and 1 point on a share nine times in ten, but another choice of orbitals often changes a share by 10 to 60% of itself, and typically moves a centre by 0.1 eV, or by 0.3 for an early metal's d and 0.7 for a metal's p."}, "notes": ["Our DFT code projects the states on free atoms' orbitals, made orthogonal by Löwdin's method, and our own script averages over energy, so counts and shares are approximate.", "A shell's centre is the mean energy of the middle 80% of its filled states, over all its element's atoms, and its marks are the means around their 10% and 90% points. Its count includes its share of the bonds, so a formally empty shell has one too.", "In our tests against measurement (in arXiv:1505.05245 and arXiv:2007.11150), r²SCAN put the d states of Zn and Cd 1.6 to 3.2 eV too high.", "Energies are from the Fermi level, and states are counted down to −12 eV, or −17 for Cd 4d. A shell may have gaps between its marks, so its centre is a mean and needn't be a level. Weight in a distant band can pull a mark far out, and the centre too.", "Densities of states are of both spins, and are converged to about 5%, except beside narrow peaks and in dips. Those at the Fermi level are averaged over about 0.1 eV, so beside a steep edge they take in its tail.", "These states are calculated without spin–orbit coupling, which would split Au 5d."], "caution": "Some of these results are doubtful; see the notes after them.", "structure": {"cell": {"a": 3.352}, "sites": [["Au", "1a", 0, 0, 0], ["Cd", "1b", 0.5, 0.5, 0.5]], "relaxed_in": "r²SCAN", "starting_structure": "a calculated one from the Materials Project"}, "values": {"filled_shells": {"Au 5d": {"electrons_per_atom": 9.8, "centre_eV": -4.72, "lower_mark_eV": -6.0, "upper_mark_eV": -3.7}, "Cd 4d": {"electrons_per_atom": 10.0, "centre_eV": -9.43, "lower_mark_eV": -9.8, "upper_mark_eV": -8.7}}, "states_at_the_fermi_level_per_eV_per_atom": 0.24, "mean_states_per_eV_per_atom_in_ranges_from_the_fermi_level": {"−1.5 to 0 eV": 0.27, "−0.3 to 0 eV": 0.25, "0 to 0.3 eV": 0.24, "0 to 1.5 eV": 0.24}, "shares_at_the_fermi_level_percent": {"Au 5d": 9, "Cd 4d": 1, "the rest": 90}, "states_at_the_fermi_level_per_eV_per_atom_of_its_element": {"Au 5d": 0.045, "Cd 4d": 0.005}}, "ground_state": {"method": "r²SCAN", "program": "our DFT code", "energy_above_hull_meV_per_atom": 5, "magnetic_order": "none"}, "notes_on_the_results": {"notes": ["Within 1.5 eV of the Fermi level the density of states, per eV and atom and averaged over about 0.1 eV, is highest (0.29) at −1.30 eV. Within 1.5 eV of the Fermi level it is lowest (0.23) at +0.35 eV.", "The rest of the states lies in shells that aren't named, such as most elements' outer s, or in no orbital, as between the atoms. At the Fermi level it is so large that the named shells are a poor description. Most metals' empty p shells aren't projected on, so their neighbours' counts and shares take in part of that weight.", "The remaining notes are on the crystal's structure and ground state.", "The crystal lies 5 meV per atom above another structure of this formula, a measured one (COD 1510073) in space group P31m."]}, "run_times": {"this_property": ["Our DFT code, r²SCAN single point with density of states (2 atoms, 11×11×11 k-mesh, 20×20×20 k-mesh for the density of states): 6 s on 4 vCPUs (AMD EPYC)."]}}